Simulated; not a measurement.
{"formula": "CaBiIn2O6", "space_group": "R3", "property": "effective masses", "method": {"name": "r²SCAN without spin–orbit coupling or phonons, as the bare bands' conductivity masses, averaged over each edge's carriers at 300 K", "program": "The DFT code and BoltzTraP2 26.3.1", "known_error": "We have no test on magnets or on bands as narrow as its holes', whose masses depend strongly on the functional, and whose real carriers often hop as small polarons."}, "notes": ["A carrier's mass is the harmonic mean over directions.", "The distance to the next band is the least at one k-point, among the states within 0.1 eV of the edge.", "The moments are held in their order, which a real crystal may have lost at 300 K. Another order, even of nearly the same energy, can halve or double a heavy mass.", "Values are capped at 50 mₑ. A heavier mass is only rough, and the interpolation's noise can make it far too light.", "The remaining notes are on the crystal's structure and ground state.", "The gap of an oxide of Zn, Cd, In or tetravalent Sn in r²SCAN is often half the real one.", "r²SCAN can choose the wrong magnetic order, or give one to a crystal that really has none."], "caution": "Some of these results are doubtful; see the notes after them.", "values": {"electron_mass_mₑ": 0.68, "electron_masses_by_direction_mₑ": {"in the ab plane": 0.62, "along c": 0.83}, "electron_density_of_states_mass_mₑ": 0.6, "effective_density_of_conduction_states_at_300_K_per_cm3": 1.2e+19, "distance_to_the_next_conduction_band_of_its_spin_eV": 3.11, "hole_mass_mₑ": 11, "hole_masses_by_direction_mₑ": {"in the ab plane": 7.3, "along c": "over 50"}, "hole_density_of_states_mass_mₑ": 19, "effective_density_of_valence_states_at_300_K_per_cm3": 2.1e+21, "distance_to_the_next_valence_band_of_its_spin_eV": 1.21}, "structure": {"cell": {"a": 5.694, "c": 14.73}, "sites": [["Ca", "3a", 0, 0, 0], ["Bi", "3a", 0, 0, 0.492], ["In", "3a", 0, 0, 0.2783], ["In", "3a", 0, 0, 0.7794], ["O", "9b", 0.0255, 0.3089, 0.8797], ["O", "9b", 0.0328, 0.7347, 0.3848]], "relaxed_in": "r²SCAN", "starting_structure": "a calculated one from the Alexandria database"}, "ground_state": {"method": "r²SCAN", "program": "dft", "energy_above_hull_meV_per_atom": 61, "magnetic_order": "antiferromagnetic"}, "notes_on_the_results": {"notes": ["Holes: 7.34 mₑ in the ab plane and 84 along c, with a harmonic mean of 10.5. Their density-of-states mass, with all bands and valleys, is 19.2 mₑ. At the edge's own wavevector, the next band of its spin lies 1.38 eV lower. Among the states within 0.1 eV of the edge, that vertical distance falls to about 1.21 eV.", "The gap of these bands, 0.18 eV, is well under HSE06's, 0.82, so their edges may be other states than the real ones, or have other shapes.", "The magnetic cell is twice as large as the crystal's primitive cell. That folds the bands, so the next band can be the same one, brought from another wavevector.", "The remaining notes are on the crystal's structure and ground state.", "By the formula's charges, its Bi has a partly filled s shell, so in the real crystal those ions may split into two valences, and have no moments. In our tests the lowest forms of BaBiO₃, SrBiO₃ and BiO₂ had two Bi sites and no moments."]}, "run_times": {"this_property": ["r²SCAN single point with band energies, 5 runs (20 atoms, 392 k-points, spin-polarised): from 54 s (bands at 284 k-points) to 2.9 min (bands at 274 k-points) on 16 vCPUs, summing to 7.1 min.", "BoltzTraP2, band interpolation and Boltzmann transport (20 atoms, 4 bands, 560 irreducible k-points): 7 s on 4 vCPUs (Intel Xeon).", "Together these used 1.9 vCPU-hours."]}}